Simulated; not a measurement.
{"formula": "Cu3Au2", "space_group": "C2/m", "property": "orbital make-up of the electronic states", "method": {"name": "r²SCAN, with Löwdin's projections of the states", "program": "our DFT code", "known_error": "In our tests on 61 crystals, our DFT code and VASP agreed within 0.05 eV on a centre and 1 point on a share nine times in ten, but another choice of orbitals often changes a share by 10 to 60% of itself, and typically moves a centre by 0.1 eV, or by 0.3 for an early metal's d and 0.7 for a metal's p."}, "notes": ["Our DFT code projects the states on free atoms' orbitals, made orthogonal by Löwdin's method, and our own script averages over energy, so counts and shares are approximate.", "A shell's centre is the mean energy of the middle 80% of its filled states, over all its element's atoms, and its marks are the means around their 10% and 90% points. Its count includes its share of the bonds, so a formally empty shell has one too.", "Energies are from the Fermi level, and states are counted down to −12 eV. A shell may have gaps between its marks, so its centre is a mean and needn't be a level. Weight in a distant band can pull a mark far out, and the centre too.", "Densities of states are of both spins, and are converged to about 5%, except beside narrow peaks and in dips. Those at the Fermi level are averaged over about 0.1 eV, so beside a steep edge they take in its tail.", "These states are calculated without spin–orbit coupling, which would split Au 5d."], "caution": "Some of these results are doubtful; see the notes after them.", "structure": {"cell": {"a": 8.503, "b": 3.797, "c": 6.021, "beta": 133.78}, "sites": [["Cu", "2a", 0, 0, 0], ["Cu", "4i", 0.1984, 0, 0.5944], ["Au", "4i", 0.412, 0, 0.2022]], "relaxed_in": "r²SCAN", "starting_structure": "a calculated one from the Alexandria database"}, "values": {"filled_shells": {"Cu 3d": {"electrons_per_atom": 9.8, "centre_eV": -2.61, "lower_mark_eV": -4.4, "upper_mark_eV": -1.7}, "Au 5d": {"electrons_per_atom": 9.7, "centre_eV": -4.93, "lower_mark_eV": -6.5, "upper_mark_eV": -2.3}}, "states_at_the_fermi_level_per_eV_per_atom": 0.27, "mean_states_per_eV_per_atom_in_ranges_from_the_fermi_level": {"−1.5 to 0 eV": 0.32, "−0.3 to 0 eV": 0.27, "0 to 0.3 eV": 0.28, "0 to 1.5 eV": 0.27}, "shares_at_the_fermi_level_percent": {"Cu 3d": 22, "Au 5d": 11, "the rest": 67}, "states_at_the_fermi_level_per_eV_per_atom_of_its_element": {"Cu 3d": 0.1, "Au 5d": 0.077}}, "ground_state": {"method": "r²SCAN", "program": "our DFT code", "energy_above_hull_meV_per_atom": 18, "magnetic_order": "none"}, "notes_on_the_results": {"notes": ["Within 1.5 eV of the Fermi level the density of states, per eV and atom and averaged over about 0.1 eV, is highest (0.62) at the lower end of that range. Within 1.5 eV of the Fermi level it is lowest (0.25) at the upper end of that range.", "The rest of the states lies in shells that aren't named, such as most elements' outer s, or in no orbital, as between the atoms. At the Fermi level it is so large that the named shells are a poor description. Most metals' empty p shells aren't projected on, so their neighbours' counts and shares take in part of that weight.", "The remaining notes are on the crystal's structure and ground state.", "Another structure of this formula, one from OQMD in space group P4/m, lies 9 meV per atom below the crystal."]}, "run_times": {"this_property": ["Our DFT code, r²SCAN single point with density of states (5 atoms, 11×11×11 k-mesh, 20×20×20 k-mesh for the density of states): 34 s on 16 vCPUs (AMD EPYC)."]}}